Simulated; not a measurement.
{"formula": "Pd5Si", "space_group": "C2/m", "property": "electric field gradients and quadrupole couplings", "method": {"name": "r²SCAN", "program": "our DFT code", "known_error": "In our tests on 74 crystals, 83 quadrupole couplings of various elements lay typically 10% from the measured ones, and within 25% four times in five, though small ones can be far off."}, "notes": ["The gradients are for atoms at rest. Vzz is the tensor's principal value of largest size. A coupling is the size of eQVzz/h, for the isotope's tabulated quadrupole moment Q (Stone, IAEA, INDC(NDS)-0833, 2021). A site's number counts its element's sites in the structure's order."], "caution": "Some of these results are doubtful; see the notes after them.", "structure": {"cell": {"a": 5.467, "b": 7.74, "c": 8.379, "beta": 99.91}, "sites": [["Pd", "4g", 0, 0.1799, 0], ["Pd", "4i", 0.2534, 0, 0.5017], ["Pd", "4i", 0.3588, 0, 0.8509], ["Pd", "8j", 0.0463, 0.2431, 0.6774], ["Si", "4i", 0.2214, 0, 0.2115]], "relaxed_in": "r²SCAN", "starting_structure": "a calculated one, made by putting other elements into a structure from the Materials Project or the Crystallography Open Database and relaxing it with the learned potential PET-OMat"}, "values": {"sites": {"Pd1": {"Vzz_1e21_V_per_m2": 4.99, "asymmetry": 0.23, "Vzz_axis": "at 40° to its shortest bond (to Si)", "isotope": "105Pd", "quadrupole_coupling_size_MHz": 79.7, "highest_NQR_line_MHz": 23.7}, "Pd2": {"Vzz_1e21_V_per_m2": 4.47, "asymmetry": 0.12, "Vzz_axis": "towards a neighbouring Si", "isotope": "105Pd", "quadrupole_coupling_size_MHz": 71.3, "highest_NQR_line_MHz": 21.3}, "Pd3": {"Vzz_1e21_V_per_m2": 5.03, "asymmetry": 0.22, "Vzz_axis": "towards a neighbouring Si", "isotope": "105Pd", "quadrupole_coupling_size_MHz": 80.3, "highest_NQR_line_MHz": 23.9}, "Pd4": {"Vzz_1e21_V_per_m2": 3.58, "asymmetry": 0.57, "Vzz_axis": "at 15° to its shortest bond (to Si)", "isotope": "105Pd", "quadrupole_coupling_size_MHz": 57.1, "highest_NQR_line_MHz": 16.2}, "Si": {"Vzz_1e21_V_per_m2": 1.74, "asymmetry": 0.66}}}, "ground_state": {"method": "r²SCAN", "program": "our DFT code", "energy_above_hull_meV_per_atom": 9, "magnetic_order": "none"}, "notes_on_the_results": {"notes": ["At Pd2, a coarser mesh of k-points changes the gradient by 6%.", "By Löwdin's projections, Pd1's d orbitals hold 9.34 electrons, and dxy + dx²−y² − (dxz + dyz)/2 − dz² is +0.04, with z along the axis of Vzz; Pd2's d orbitals hold 9.32 electrons, and dxy + dx²−y² − (dxz + dyz)/2 − dz² is +0.11, with z along the axis of Vzz; Pd3's d orbitals hold 9.36 electrons, and dxy + dx²−y² − (dxz + dyz)/2 − dz² is +0.11, with z along the axis of Vzz. These counts move charge from anions to cations, so they compare only between sites with like neighbours, and to about 0.03 electron. A positive imbalance makes Vzz more positive, but uneven p orbitals, which aren't counted, often outweigh it.", "The gradient at Pd1, Pd2, Pd3 and Pd4 is what is left of large parts that cancel. In our repeats of gradients over 0.3 × 10²¹ V/m² that passed our other checks, our DFT code's and VASP's sizes differed by over a quarter at 3 of 36 sites of Pd and 12 of 55 of Pt.", "At Si, a coarser mesh of k-points may change the gradient by up to a quarter, or by 0.04 × 10²¹ V/m² where it is small."]}, "run_times": {"this_property": ["Our DFT code, r²SCAN single point with electric field gradients, 2 runs (12 atoms): 18 s (540 k-points) and 26 s (1,152 k-points) on 16 vCPUs (AMD EPYC).", "Our DFT code, r²SCAN single point (12 atoms, 540 k-points): 27 s on 16 vCPUs (AMD EPYC).", "Together these used 19 vCPU-minutes."]}}